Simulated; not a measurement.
{"formula": "KMnScS3", "space_group": "Cmcm", "property": "refractive index and optical absorption", "method": {"name": "r²SCAN by independent particles, moved to HSE06's gap, without excitons, local fields, phonons or spin–orbit coupling", "program": "dft", "known_error": "We have no test on magnets, and in our tests on 54 other crystals with direct gaps over 1.2 eV, it missed the refractive index measured below the gap by 3% on average."}, "notes": ["In a magnet one shift for all transitions is crude, and those within an ion's own shell, which colour many such crystals, are missing.", "The onsets share the error of HSE06's gap. In our tests on 44 magnetic insulators of 3d metals, HSE06 missed the measured gap, mostly an edge of absorption, by 0.7 eV on average, and was usually too wide.", "The remaining notes are on the crystal's structure and ground state.", "r²SCAN can choose the wrong magnetic order, or give one to a crystal that really has none."], "caution": "The crystal's structure or ground state is in some doubt; see the notes after the results.", "structure": {"cell": {"a": 3.839, "b": 14.19, "c": 10.159}, "sites": [["K", "4c", 0, 0.2587, 0.25], ["Mn", "4c", 0, 0.5376, 0.25], ["Sc", "4a", 0, 0, 0], ["S", "4c", 0, 0.9401, 0.25], ["S", "8f", 0, 0.3804, 0.5524]], "relaxed_in": "r²SCAN", "starting_structure": "a calculated one from the Alexandria database"}, "values": {"refractive_index_at_long_wavelengths": 2.29, "electronic_permittivity": 5.23, "refractive_index_at_589_nm": 2.45, "refractive_index_at_589_nm_by_polarisation": {"along a": 2.54, "along b": 2.22, "along c": 2.59}, "birefringence_at_long_wavelengths": 0.258, "birefringence_at_589_nm": 0.377, "abbe_number": 8.5, "onset_of_direct_absorption_at_1_per_μm_eV": 2.95, "onset_above_band_gap_eV": 0.16, "onset_of_direct_absorption_at_10_per_μm_eV": 3.12, "direct_absorption_at_589_nm_per_μm": 0, "efficiency_of_an_ideal_solar_cell_0.5_μm_thick_by_direct_absorption_percent": 5.2}, "ground_state": {"method": "r²SCAN", "program": "dft", "energy_above_hull_meV_per_atom": 24, "magnetic_order": "antiferromagnetic"}, "notes_on_the_results": {"notes": ["Every transition is moved up by 1.05 eV, which makes the least direct gap 2.81 eV, as in HSE06. The band gap in HSE06 is 2.79 eV, and without phonons nothing is absorbed between the two.", "The transition across r²SCAN's least direct gap is forbidden or nearly so: its Kane energy 2|p|²/m is under 0.01 eV. The first transition at that point whose mean Kane energy is 1 eV or more lies 1.26 eV higher.", "Some polarisation reaches 1 per μm at 2.92 eV, and at 3.12 eV all of them do, a spread of 0.19 eV. By axis, it is first reached at 2.92 eV along a, 3.12 eV along b and 2.96 eV along c.", "Up to 10 eV, the mean ε₂, smoothed by 0.1 eV, has 5 peaks, of which the lowest in energy and the most prominent are 6.2 at 3.6 eV, 4.9 at 4.2 eV, 5.2 at 6.0 eV and 5.3 at 6.8 eV.", "Sunlight (AM1.5G) offers 3.2 mA/cm² above the band gap of 2.79 eV, of which a film 500 nm thick on a mirror, with no reflection at its front, absorbs 2.3. With only the radiative loss of a perfect absorber with that gap, a film's efficiency would be 5.2%.", "The remaining notes are on the crystal's structure and ground state.", "Without a U, the gap in r²SCAN of a compound with moments on an open d shell can be several times too narrow."]}, "run_times": {"this_property": ["HSE06 single point with band energies (24 atoms, 12 k-points, bands at 9 k-points, spin-polarised): 57 s on 16 vCPUs (AMD EPYC).", "r²SCAN single point with independent-particle optics (24 atoms, 72 k-points, 249 bands, k·p interpolation between the k-points, spin-polarised): 4.4 min on 16 vCPUs (Intel Xeon).", "r²SCAN single point with independent-particle optics (24 atoms, 72 k-points, 1 k-point for the optics, 81 empty bands, spin-polarised): 36 s on 16 vCPUs (AMD EPYC).", "Together these used 95 vCPU-minutes."]}}